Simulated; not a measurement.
{"formula": "Mg2PN3", "space_group": "Cmc2_1", "property": "second-order optical susceptibility", "method": {"name": "r²SCAN perturbation theory to third order, for the electrons at low frequency with the ions held", "program": "The DFT code for the response and 0.2.0 for the crystal's structure, with our own scripts for the figures over directions", "known_error": "In our tests on 17 crystals with gaps over 1.5 eV in r²SCAN, a main entry was typically 15% from the one measured with infrared light and at worst 3 times it, in NaNO₂, and small entries were far rougher."}, "notes": ["The response has local fields but no excitons, and keeps r²SCAN's own gap, which is about 4.3 eV on its k-mesh, though a mesh can miss the band edges.", "d is half of χ⁽²⁾, in Voigt's notation with x, y and z along a, b and c. Symmetry, and Kleinman's at low frequency, gives the entries that aren't listed, and all change sign in the inverted crystal.", "A powder's d is Kurtz and Perry's root mean square over orientations, which ignores phase matching. The largest d is a size, without its sign.", "Miller's ratio is the powder's d over the cube of the mean linear susceptibility.", "The remaining notes are on the crystal's structure and ground state.", "The gap in r²SCAN is typically 20 to 30% too narrow, by our tests."], "values": {"powder_d_pm_per_V": 1.09, "largest_d_with_pump_and_harmonic_polarised_alike_pm_per_V": 1.49, "light_polarised_for_that_d": "at θ = 56° from z and φ = 90° from x", "d_pm_per_V": {"d32": 1.34, "d31": 0.93, "d33": -0.31}, "refractive_indices_for_light_polarised": {"along a": 1.988, "along b": 1.984, "along c": 2.012}, "miller_ratio_pm_per_V": 0.041}, "structure": {"cell": {"a": 9.724, "b": 5.653, "c": 4.707}, "sites": [["Mg", "8b", 0.1633, 0.1662, 0], ["P", "4a", 0, 0.338, 0.4778], ["N", "4a", 0, 0.3901, 0.1233], ["N", "8b", 0.1405, 0.1969, 0.5496]], "relaxed_in": "r²SCAN", "starting_structure": "a calculated one from the Materials Project"}, "ground_state": {"method": "r²SCAN", "program": "dft", "energy_above_hull_meV_per_atom": 0, "magnetic_order": "none"}, "notes_on_the_results": {"notes": ["The structure was relaxed with older ones."]}, "run_times": {"this_property": ["r²SCAN DFPT Raman tensors and χ⁽²⁾ with their ground state (12 atoms, 36 k-points, further k-points of its own for the field's response): 49 s on 16 vCPUs (Intel Xeon)."]}}